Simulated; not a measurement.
{"formula": "BaCO3", "space_group": "Pnma", "property": "point defect", "of": {"defect": "K on Ba's site"}, "method": {"name": "r²SCAN supercell at one k-point, searched from several starting structures in PBEsol, relaxed in VASP, given its energies by single points in our DFT code, corrected for its size, and set against HSE06's band edges", "program": "VASP 6.6.1 for the supercells' structures, with our DFT code for their energies, our DFT code for the band edges and the permittivity, and pydefect 0.10.1 for the correction", "known_error": "Twenty-four acceptors' levels were 0.26 eV from measured ones on average, and mostly too deep, and localised holes were up to 0.8 eV too deep; formation energies were 0.5 eV off for Schottky and Frenkel pairs, nearly all in halides, and a like calculation of neutral oxygen vacancies was 0.8 eV off. All those tests but the oxygen vacancies' had VASP's energies for the supercells, and not our DFT code's. The cells weren't relaxed again in our DFT code, which would usually change the energies only slightly. A capture's relaxation and emission peak are more sensitive to that."}, "notes": ["Charges from +1 to −1 were calculated, in a supercell of 80 atoms whose images lie 11.0 Å apart. There, at one mean-value k-point, away from Γ, VASP relaxed eight defect structures with PBEsol, and then, with r²SCAN, the best at each charge that the defect held. A relaxation stops, often at its first step in the second functional, once it is predicted to gain under 4 meV more in the first or 8 meV in the second, and that gain is counted. One that runs out of steps may have up to 50 meV left. The size correction (after Kumagai and Oba) uses a static permittivity of 6.9 to 7.8 by axis.", "The remaining notes are on the crystal's structure and ground state.", "The gap in r²SCAN is typically 20 to 30% too narrow, by our tests."], "caution": "Some of these results are doubtful; see the notes after them.", "values": {"host_band_gap_eV": 6.27, "stable_charges": [0, -1], "further_charges_may_be_stable": true, "transition_levels": [{"charges": "0/-1", "above_valence_band_eV": 1.63, "below_conduction_band_eV": 4.64, "kind": "hole localised at the defect"}], "formation_energy_with_fermi_level_at_valence_band_top_eV": {"0": 0.81, "-1": 2.44}, "formation_energy_with_fermi_level_in_mid_gap_eV": -0.7, "growth_for_these_energies": {"favours_the_defect": "most", "chemical_potentials_from_elements_at_0_K_eV": {"K": -2.98, "Ba": -6.73}, "in_equilibrium_with": ["O₂ gas at 1000 K and 1 bar", "solid K₂C₂O₅ from our own calculations"]}, "unpaired_electrons": {"0": 1, "-1": 0}, "capture_of_a_carrier": {"charge_before": 0, "captures": "electron", "zero_phonon_line_eV": 4.64, "relaxation_energy_eV": 1.1, "mean_phonon_energy_meV": 65, "huang_rhys_factor": 16.8, "classical_barrier_to_nonradiative_capture_eV": 2.87, "emission_peak_if_radiative_eV": 3.55, "emission_width_at_300_K_eV": 0.68}}, "structure": {"cell": {"a": 6.396, "b": 5.332, "c": 8.948}, "sites": [["Ba", "4c", 0.2458, 0.25, 0.0838], ["C", "4c", 0.0823, 0.25, 0.7441], ["O", "4c", 0.0892, 0.25, 0.6001], ["O", "8d", 0.0825, 0.0406, 0.8163]], "relaxed_in": "r²SCAN", "starting_structure": "a measured one from the Crystallography Open Database"}, "ground_state": {"method": "r²SCAN", "program": "our DFT code", "energy_above_hull_meV_per_atom": 0, "magnetic_order": "none"}, "notes_on_the_results": {"notes": ["Aligned by the mean electrostatic potential, HSE06's valence-band top lies 0.88 eV below r²SCAN's, and its conduction-band bottom 0.43 eV above r²SCAN's, whose gap is 4.96 eV with the supercell's settings. Unless it is said below, a deep level stays put while those edges move, so its depth changes by that edge's shift.", "The formation energies and levels are from single points in our DFT code with r²SCAN, at the same k-point, on the structures that VASP relaxed: the perfect cell's and the defect's at charges of 0 and −1, and also as the trapped hole distorts it. The elements' energies are our DFT code's too, as the chemical potentials are. The structures, the spins, the orbitals that decide which states count and the relaxation that follows a capture are VASP's. So are r²SCAN's own gap and band edges above, and the energy by which the perfect crystal traps a carrier, which therefore compares only roughly with the energies here.", "At the level (0/−1) the hole is localised on and around one O (one with 2 Ba, 1 C and 1 K neighbours). Its energy is taken from the orbital that it empties, in the distorted cell with that orbital filled, since r²SCAN would spread it out, and moves with the valence-band top from r²SCAN to HSE06. It isn't known whether the defect can turn positive, since no starting structure put a second hole into the first one's distortion.", "At a charge of −1, it has 9 O at 2.83 to 2.96 Å and 3 C at 3.27 Å, where Ba had 9 O at 2.74 to 2.87 Å and 3 C at 3.22 Å. At a charge of 0 the defect has the localised hole. 38% of its orbital is on one O, with 59% in all on two more O nearby. The first O's bond to C, of 1.29 Å, shortens by 0.02 Å, its 2 bonds to Ba, of 2.69 to 2.77 Å, lengthen by between 0.15 and 0.24 Å, and its bond to K, of 2.92 Å, lengthens by 0.02 Å.", "At a charge of 0 the defect can capture an electron from the conduction-band bottom, which frees 4.64 eV. The atoms then move, by 4.0 amu^½ Å in mass-weighted distance, and give 1.10 eV to phonons, so the emission peaks at 3.55 eV. Of that relaxation, 0.43 eV is the correction for the cell's size, mostly for the ions' polarisation beyond it. The motion and its forces are only those within the cell. By the forces that set off that motion, the phonons' mean energy is 65 meV, and so the Huang–Rhys factor is 17. That makes the band 0.63 eV wide at half its height in the cold, and 0.68 eV at 300 K. The two states' parabolas cross 2.9 eV up, which is the classical barrier to capture without light. Any error in HSE06's gap passes into these energies. Stiff modes rule the phonons' mean energy, so the Huang–Rhys factor is a lower bound. The electron is taken from its band's edge, though by this method it first traps itself in this crystal, by 1.01 eV, which would lower the zero-phonon line by as much. In our tests in GaN, this method's emission peaks were 0.15 to 0.9 eV too low.", "By this method a hole also traps itself in the perfect crystal, by 0.82 eV, so no more than the rest of its depth binds it to the defect.", "O₂ is taken as no richer than at 1000 K and 1 bar, and all else is at 0 K. With the Fermi level less than 3.84 eV below the conduction-band bottom its energy is below zero, so it would form until it had pushed the Fermi level back.", "Only the nearest neighbours are listed, so longer bonds may be left out. HSE06 often makes so wide a gap too narrow, by a few tenths of an eV or, in the widest, by over 2 eV, so levels may lie further from one edge or both than is given, and one just inside the true gap may be missed. The edges' error also passes into the formation energies of charged states, and of those with a shallow or localised carrier."]}, "run_times": {"this_property": ["Our DFT code, r²SCAN single point, 5 runs: from 11 s (20 atoms, 36 k-points) to 64 s (80 atoms, 1 k-point, spin-polarised) on 4 vCPUs, summing to 2.9 min.", "Our DFT code, HSE06 single point (20 atoms, 24 k-points): 39 s on 16 vCPUs (AMD EPYC).", "Our DFT code, r²SCAN single point with band energies, 2 runs (20 atoms, 90 k-points): 13 s (bands at 4 k-points) and 22 s (bands at 14 k-points) on 4 vCPUs.", "Our DFT code, r²SCAN DFPT Γ-point phonons, permittivity and Born charges with their ground state (20 atoms, 36 k-points, further k-points of its own for the field's response): 31 s on 16 vCPUs (AMD EPYC).", "pydefect, finite-size charge corrections, 16 runs: 2 to 6 s each on 4 vCPUs, summing to 42 s.", "Its runs, timed or not, include those on the perfect crystal, and any on an element, but not those behind its hull of competing phases."]}}